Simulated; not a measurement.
{"formula": "Cu2Au8Sn", "space_group": "Cmmm", "property": "plasma frequency and Fermi velocity", "method": {"name": "r²SCAN", "program": "The DFT code and BoltzTraP2 26.3.1", "known_error": "In our tests on 28 metals, its plasma frequencies missed the measured ones by 13% in the median and were mostly too high, most of all in the magnets Fe and FeSn, at 1.7 and 2.6 times the measured."}, "notes": ["BoltzTraP2 interpolated the bands from 1233 irreducible k-points. The sums over the Fermi surface are at 300 K, without spin–orbit coupling. The plasma frequency is Drude's, unscreened. All electrons are taken to have one mean free path λ, which isn't calculated. Correlations that make electrons heavier are left out."], "structure": {"cell": {"a": 8.281, "b": 11.184, "c": 4.149}, "sites": [["Cu", "4i", 0, 0.1104, 0], ["Au", "4h", 0.1652, 0, 0.5], ["Au", "4j", 0, 0.2442, 0.5], ["Au", "8p", 0.1792, 0.3614, 0], ["Sn", "2c", 0.5, 0, 0.5]], "relaxed_in": "r²SCAN", "starting_structure": "a calculated one from the Alexandria database"}, "values": {"plasma_frequency_eV": 5.81, "rms_fermi_velocity_1e5_m_per_s": 9.03, "resistivity_times_mean_free_path_1e-16_ohm_m2": 13.8, "lowest_plasma_frequency_eV": 5.33, "highest_plasma_frequency_eV": 6.06, "resistivity_times_mean_free_path_along_best_axis_1e-16_ohm_m2": 13.0, "resistivity_times_mean_free_path_along_worst_axis_1e-16_ohm_m2": 15.5}, "ground_state": {"method": "r²SCAN", "program": "dft", "energy_above_hull_meV_per_atom": 71, "magnetic_order": "none"}, "notes_on_the_results": {"notes": ["The plasma frequency is 6.06 eV along b, 6.00 along c and 5.33 along a, with a root mean square of 5.81. On their own k-mesh, these sums have 0.28 states per eV and atom at the Fermi level.", "The resistivity times λ is 13.0 × 10⁻¹⁶ Ω m² along b, 13.1 along c and 15.5 along a, with a harmonic mean of 13.8."]}, "run_times": {"this_property": ["r²SCAN single point with band energies, 8 runs (11 atoms, 240 k-points): from 15 s (bands at 74 k-points) to 49 s (bands at 616 k-points) on 16 vCPUs, summing to 4.2 min.", "BoltzTraP2, band interpolation and Boltzmann transport, 4 runs (11 atoms, 7 bands): from 9 s (185 irreducible k-points) to 15 s (1,233 irreducible k-points) on 4 vCPUs (AMD EPYC), summing to 44 s.", "Together these used 70 vCPU-minutes."]}}